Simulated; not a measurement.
{"formula": "MgGeSe2", "space_group": "P-3m1", "property": "spin–orbit splittings at the band edges", "method": {"name": "r²SCAN with spin–orbit coupling", "program": "dft", "known_error": "In our tests on 11 semiconductors with no atom heavier than tellurium, r²SCAN's split-off energies were typically 5% under the measured ones (in Carrier and Wei, arXiv:cond-mat/0403409), while its gaps are usually too narrow, and its spin splittings have had only one test against measurement (Sakano et al., arXiv:1205.3005)."}, "notes": ["The bands, and so the gap, were made self-consistent with spin–orbit coupling, with no atom moved.", "The crystal has an inversion, which with time reversal keeps every level twofold, so no band's spins are split.", "The remaining notes are on the crystal's structure and ground state.", "The gap in r²SCAN is typically 20 to 30% too narrow, by our tests."], "structure": {"cell": {"a": 3.927, "c": 6.58}, "sites": [["Mg", "1a", 0, 0, 0], ["Ge", "1b", 0, 0, 0.5], ["Se", "2d", "1/3", "2/3", 0.238]], "relaxed_in": "r²SCAN", "starting_structure": "a calculated one from the Alexandria database"}, "values": {"r²SCAN_gap_without_the_coupling_eV": 1.13, "r²SCAN_gap_with_the_coupling_eV": 1.11, "valence_top_at": "A", "conduction_bottom_at": "A", "valence_spin_splitting_meV": 0, "valence_spin_splitting_coefficient_α_eV_Å": 0, "conduction_spin_splitting_meV": 0, "conduction_spin_splitting_coefficient_α_eV_Å": 0}, "ground_state": {"method": "r²SCAN", "program": "dft", "energy_above_hull_meV_per_atom": 142, "magnetic_order": "none"}, "notes_on_the_results": {"notes": ["Without the coupling, neither edge is a threefold level that lies clear of the other bands, so no split-off energy is given."]}, "run_times": {"this_property": ["r²SCAN+SOC single point with band energies (4 atoms, 144 k-points, with a search for the band edges over many further k-points): 5 s on 16 vCPUs (AMD EPYC)."]}}